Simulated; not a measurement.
{"formula": "Ti2AgN", "space_group": "Pmmn", "property": "electric field gradients and quadrupole couplings", "method": {"name": "r²SCAN", "program": "dft", "known_error": "In our tests on 74 crystals, 83 quadrupole couplings of various elements lay typically 10% from the measured ones, and within 25% four times in five, though small ones can be far off."}, "notes": ["The gradients are for atoms at rest. Vzz is the tensor's principal value of largest size. A coupling is the size of eQVzz/h, for the isotope's tabulated quadrupole moment Q (Stone, IAEA, INDC(NDS)-0833, 2021). A site's number counts its element's sites in the structure's order."], "caution": "Some of these results are doubtful; see the notes after them.", "values": {"sites": {"Ti1": {"Vzz_1e21_V_per_m2": -3.67, "asymmetry": 0.41, "isotope": "49Ti", "quadrupole_coupling_size_MHz": 21.9, "highest_NQR_line_MHz": 4.61}, "Ti2": {"Vzz_1e21_V_per_m2": 3.32, "asymmetry": 0.6, "isotope": "49Ti", "quadrupole_coupling_size_MHz": 19.8, "highest_NQR_line_MHz": 4.09}, "Ag": {"Vzz_1e21_V_per_m2": -1.02, "asymmetry": 0.94}, "N": {"Vzz_1e21_V_per_m2": -0.66, "asymmetry": 0.06, "Vzz_axis": "along b (towards a neighbouring Ti)", "isotope": "14N", "quadrupole_coupling_size_MHz": 0.327, "highest_NQR_line_MHz": 0.25}}}, "structure": {"origin_choice": 2, "cell": {"a": 3.015, "b": 4.098, "c": 8.688}, "sites": [["Ti", "2a", 0.25, 0.25, 0.0718], ["Ti", "2a", 0.25, 0.25, 0.745], ["Ag", "2a", 0.25, 0.25, 0.4165], ["N", "2b", 0.25, 0.75, 0.0967]], "relaxed_in": "r²SCAN", "starting_structure": "a calculated one from the Alexandria database"}, "ground_state": {"method": "r²SCAN", "program": "dft", "energy_above_hull_meV_per_atom": 36, "magnetic_order": "none"}, "notes_on_the_results": {"notes": ["By Löwdin's projections, N's p orbital along the axis of Vzz holds 1.43 electrons, and the two across it 1.41 each on average. These counts move charge from anions to cations, so they compare only between sites with like neighbours, and to about 0.03 electron. In our tests an imbalance of under 0.2 electron followed the gradient poorly.", "At Ti1, Ti2 and Ag, a coarser mesh of k-points may change the gradient by up to a quarter, or by 0.04 × 10²¹ V/m² where it is small.", "Where the asymmetry is near 1, Vzz's sign and axis say little."]}, "run_times": {"this_property": ["r²SCAN single point with electric field gradients, 2 runs (8 atoms): 11 s (1,650 k-points) and 21 s (3,640 k-points) on 16 vCPUs (AMD EPYC).", "r²SCAN single point (8 atoms, 792 k-points): 32 s on 4 vCPUs (AMD EPYC).", "Together these used 11 vCPU-minutes."]}}